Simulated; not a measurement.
{"formula": "CsLiCeTe3", "space_group": "P2_1/m", "property": "band gap", "method": {"name": "HSE06, without phonons or spin–orbit coupling, but for the values that name the coupling", "program": "dft", "known_error": "In our three tests on gaps that end in an empty f level, HSE06 without spin–orbit coupling lay 0 to 1.1 eV above the measured optical gap."}, "notes": ["The change that spin–orbit coupling makes to the gap is from HSE06 made self-consistent with it.", "Coordinates of k are in the reciprocal axes of the conventional cell.", "The remaining notes are on the crystal's structure and ground state.", "r²SCAN leaves the 4f electron of trivalent Ce at the Fermi level, which can make an insulator a metal. A partly filled 4f shell has several states in r²SCAN, and a calculation can end in one that is up to 0.1 eV per atom above the lowest."], "caution": "The crystal's structure or ground state is in some doubt; see the notes after the results.", "structure": {"cell": {"a": 9.892, "b": 4.611, "c": 10.637, "beta": 108.97}, "sites": [["Cs", "2e", 0.2192, 0.25, 0.264], ["Li", "2e", 0.0799, 0.25, 0.5993], ["Ce", "2e", 0.6843, 0.25, 0.1507], ["Te", "2e", 0.1191, 0.25, 0.8728], ["Te", "2e", 0.5271, 0.25, 0.8446], ["Te", "2e", 0.7897, 0.25, 0.4482]], "relaxed_in": "r²SCAN+rVV10", "starting_structure": "a calculated one from the Alexandria database"}, "values": {"band_gap_eV": 1.3, "gap_type": "indirect", "valence_top_at": "Γ", "conduction_bottom_at": "zone-boundary point k = (0, 0.5, 0.5)", "least_direct_gap_eV": 1.41, "least_direct_gap_at": "Γ", "band_gap_with_spin_orbit_eV": 1.02, "least_direct_gap_with_spin_orbit_eV": 1.08}, "ground_state": {"method": "r²SCAN+rVV10", "program": "dft", "energy_above_hull_meV_per_atom": 67, "band_gap_eV": 0.72, "band_gap_with_spin_orbit_eV": 0.55, "magnetic_order": "none"}, "notes_on_the_results": {"notes": ["The remaining notes are on the crystal's structure and ground state.", "Its Ce comes out tetravalent, with no moment, which is doubtful in a compound without N, O, F or Cl: in our tests Ce was trivalent in all 30 such compounds that had a gap and a measured structure, though most of their formulas ask for that. So the real crystal, if it exists, may have moments on Ce, and then a narrower gap or none, whatever the method's usual error."]}, "run_times": {"this_property": ["HSE06 single point with band energies (12 atoms, 48 k-points, bands at 4 k-points): 3.9 min on 32 vCPUs (Intel Xeon).", "HSE06 single point with band energies (12 atoms, 12 k-points, bands at 2 k-points): 2.3 min on 16 vCPUs (Intel Xeon).", "HSE06+SOC single point with band energies (12 atoms, 12 k-points, bands at 2 k-points): 5.9 min on 32 vCPUs (Intel Xeon).", "Together these used 5.8 vCPU-hours."]}}